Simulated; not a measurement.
{"formula": "Ca2SiO4", "space_group": "P2_1/c", "property": "vacancy", "of": {"defect": "Si vacancy", "charge": 0}, "method": {"name": "r²SCAN supercell, relaxed in a fixed cell", "program": "dft", "known_error": "In 25 pure metals the vacancy's energy was 0.3 eV from the measured one on average and up to 1.1 eV off, and five vacancies other than O's in compounds with a gap were 0.2 to 1.1 eV too low; no alloy or metallic compound was checked, and of magnetic compounds only two oxides, whose O vacancies were 0.3 and 0.9 eV too high."}, "notes": ["It is in a supercell of 112 atoms that repeats every 11.5 Å.", "In the compound the chemical potential of Si is at most its element's, and wherever it is lower, the vacancy costs less by as much.", "Only the neutral defect was calculated, though in a crystal with a gap a charged one may cost less.", "The remaining notes are on the crystal's structure and ground state.", "A real form can lie above another if it is made at high pressure or temperature. DFT can also misrank two forms, as r²SCAN puts rutile above anatase, and hcp Co above bcc.", "The gap in r²SCAN is typically 20 to 30% too narrow, by our tests."], "caution": "Some of these results are doubtful; see the notes after them.", "structure": {"cell": {"a": 5.505, "b": 6.738, "c": 10.387, "beta": 117.03}, "sites": [["Ca", "4e", 0.017, 0.0023, 0.2985], ["Ca", "4e", 0.2952, 0.6562, 0.5688], ["Si", "4e", 0.3494, 0.2184, 0.5817], ["O", "4e", 0.1499, 0.1679, 0.1375], ["O", "4e", 0.2752, 0.1704, 0.9271], ["O", "4e", 0.2755, 0.5138, 0.0583], ["O", "4e", 0.3287, 0.7501, 0.3066]], "relaxed_in": "r²SCAN", "starting_structure": "a measured one from the Crystallography Open Database"}, "values": {"formation_energy_with_its_atom_put_in_its_element_eV": 12.06, "element_as": "Si (space group Fd-3m)", "change_of_net_moment_muB": 0.0}, "ground_state": {"method": "r²SCAN", "program": "dft", "energy_above_hull_meV_per_atom": 14, "magnetic_order": "none"}, "notes_on_the_results": {"notes": ["With no atom moved, it would take 17.74 eV in a run without spin, and perhaps far less with spin.", "Relaxing moves the nearest atoms: 4 O by between 0.70 Å inwards and 0.31 Å outwards. That counts only the distance from the site, and the whole move is up to 1.68 Å. The distances that shorten by 0.4 Å or more, to under 3.6 Å, are 1 Ca–Ca from 3.81 to 3.34 Å, 1 Ca–Ca from 4.10 to 3.54 Å, 1 Ca–O from 3.68 to 2.44 Å, 1 Ca–O from 3.16 to 2.61 Å, 2 O–O from 2.66 to 1.46 Å, 1 Ca–O from 4.52 to 3.20 Å and 5 more, which may include new bonds.", "The crystal's gap in r²SCAN is 5.64 eV, and the vacancy leaves 2.0 electrons in it, about 0.5 eV above the valence band, and 2.0 electrons in it, about 0.8 eV above the valence band, and 2.0 empty states in it, about 4.3 eV above the valence band. Further filled levels lie up to about 0.3 eV above the valence band.", "A learned potential (PET-OMat) gave DFT its first guess. It also pushed the atoms around this vacancy to look for other minima, and the lowest that it reached in that way led DFT to the form that counts. Such a search can miss a still lower one. Six further starting structures for DFT had a new bond or two between the vacancy's anions. Those gave no clearly lower form. Also relaxed: the same site from the undistorted crystal, 0.57 eV higher (its largest move is O's 1.50 Å, its shortest new contact is O–O at 1.49 Å and its highest filled level lies about 1.3 eV above the valence band); the same site from a starting structure with bonded anions, 0.81 eV higher (its largest move is O's 2.43 Å, its shortest new contact is O–O at 1.42 Å and its highest filled level lies about 0.8 eV above the valence band); the same site from a starting structure with bonded anions, 1.19 eV higher (its largest move is Ca's 1.16 Å, its shortest new contact is O–O at 1.50 Å and its highest filled level lies about 0.7 eV above the valence band).", "The remaining notes are on the crystal's structure and ground state.", "The crystal lies 14 meV per atom above another structure of this formula, a measured one (COD 9014595) in space group Pnma."]}, "run_times": {"this_property": ["The learned potential PET-OMat, relaxations of a supercell with a vacancy (111 atoms, 1 defect position): 4.3 min on 16 vCPUs (AMD EPYC).", "r²SCAN relaxation in a fixed cell, 9 runs (4 k-points): from 49 s (112 atoms, 6 steps) to 2.0 min (111 atoms, 18 steps) on 16 vCPUs (AMD EPYC), summing to 13 min.", "r²SCAN single point, 19 runs: from 12 s (28 atoms, 64 k-points) to 84 s (111 atoms, 16 k-points) on 16 vCPUs (AMD EPYC), summing to 14 min.", "r²SCAN single point (28 atoms, 16 k-points): 12 s on 4 vCPUs (AMD EPYC).", "Together these used 8.5 vCPU-hours.", "Its runs, timed or not, include those on the perfect crystal, but not any shared ones behind its element's energy."]}}